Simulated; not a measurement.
{"formula": "Co2(AsO4)Cl", "space_group": "P2_1/m", "property": "refractive index and optical absorption", "method": {"name": "r²SCAN+U by independent particles, moved to HSE06's gap, without excitons, local fields, phonons or spin–orbit coupling", "program": "dft", "known_error": "We have no test on magnets, and in our tests on 54 other crystals with direct gaps over 1.2 eV, it missed the refractive index measured below the gap by 3% on average."}, "notes": ["In a magnet one shift for all transitions is crude, and those within an ion's own shell, which colour many such crystals, are missing.", "The onsets share the error of HSE06's gap. In our tests on 44 magnetic insulators of 3d metals, HSE06 missed the measured gap, mostly an edge of absorption, by 0.7 eV on average, and was usually too wide.", "The remaining notes are on the crystal's structure and ground state.", "In our tests on oxides, the gap in r²SCAN with a U missed measured ones by 0.5 eV on average, and was about as often too wide as too narrow.", "r²SCAN+U can choose the wrong magnetic order, or give one to a crystal that really has none."], "values": {"refractive_index_at_long_wavelengths": 1.85, "electronic_permittivity": 3.4, "refractive_index_at_589_nm": 1.88, "refractive_index_at_589_nm_by_polarisation": {"at 28° from c": 1.86, "along b": 1.86, "at 29° from a": 1.92}, "birefringence_at_long_wavelengths": 0.056, "birefringence_at_589_nm": 0.06, "abbe_number": 36, "onset_of_direct_absorption_at_1_per_μm_eV": 4.68, "onset_above_band_gap_eV": 0.2, "onset_of_direct_absorption_at_10_per_μm_eV": 5.39, "direct_absorption_at_589_nm_per_μm": 0, "efficiency_of_an_ideal_solar_cell_0.5_μm_thick_by_direct_absorption_percent": 0.0}, "structure": {"cell": {"a": 4.979, "b": 6.672, "c": 6.791, "beta": 90.77}, "sites": [["Co", "2a", 0, 0, 0], ["Co", "2e", 0.3485, 0.25, 0.2649], ["As", "2e", 0.4928, 0.25, 0.7622], ["O", "2e", 0.2451, 0.25, 0.9396], ["O", "2e", 0.33, 0.25, 0.5494], ["O", "4f", 0.3079, 0.5468, 0.1989], ["Cl", "2e", 0.8352, 0.25, 0.2424]], "relaxed_in": "r²SCAN+U (U = 2.3 eV on Co)", "starting_structure": "a measured one from the Crystallography Open Database"}, "ground_state": {"method": "r²SCAN+U", "program": "dft", "energy_above_hull_meV_per_atom": 0, "magnetic_order": "antiferromagnetic"}, "notes_on_the_results": {"notes": ["Every transition is moved up by 1.15 eV, which makes the least direct gap 4.56 eV, as in HSE06. The band gap in HSE06 is 4.48 eV, and without phonons nothing is absorbed between the two.", "The transition across r²SCAN+U's least direct gap is forbidden or nearly so: its Kane energy 2|p|²/m is under 0.01 eV. No transition at that point up to 3.0 eV higher has a mean Kane energy of 1 eV.", "Some polarisation reaches 1 per μm at 4.65 eV, and at 5.01 eV all of them do, a spread of 0.35 eV. The first polarisation lies at 31° from a and the last at 8° from a, 39° apart.", "Up to 12 eV, the mean ε₂, smoothed, has a peak of 3.3 at 6.9 eV."]}, "run_times": {"this_property": ["HSE06 single point with band energies (32 atoms, 18 k-points, bands at 7 k-points, spin-polarised): 2.6 min on 16 vCPUs (AMD EPYC).", "r²SCAN+U single point with independent-particle optics, 2 runs (32 atoms, 100 k-points, spin-polarised): 3.0 min (1 k-point for the optics, 91 empty bands) and 44 min (136 empty bands) on 16 vCPUs (AMD EPYC).", "Together these used 13 vCPU-hours."]}}